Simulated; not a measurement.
{"formula": "DyNi2B2", "space_group": "C2/c", "property": "orbital make-up of the electronic states", "method": {"name": "r²SCAN, with Löwdin's projections of the states", "program": "our DFT code", "known_error": "In our tests on 61 crystals, our DFT code and VASP agreed within 0.05 eV on a centre and 1 point on a share nine times in ten, but another choice of orbitals often changes a share by 10 to 60% of itself, and typically moves a centre by 0.1 eV, or by 0.3 for an early metal's d and 0.7 for a metal's p."}, "notes": ["Our DFT code projects the states on free atoms' orbitals, made orthogonal by Löwdin's method, and our own script averages over energy, so counts and shares are approximate.", "A shell's centre is the mean energy of the middle 80% of its filled states, over all its element's atoms, and its marks are the means around their 10% and 90% points. Its count includes its share of the bonds, so a formally empty shell has one too.", "Energies are from the Fermi level, and states are counted down to −12 eV, or −17 for Dy 5d and B 2p. A shell may have gaps between its marks, so its centre is a mean and needn't be a level. Weight in a distant band can pull a mark far out, and the centre too.", "Densities of states are of both spins, and are converged to about 5%, except beside narrow peaks and in dips. Those at the Fermi level are averaged over about 0.1 eV, so beside a steep edge they take in its tail.", "The rest of the states lies in shells that aren't named, such as most elements' outer s, or in no orbital, as between the atoms. Most metals' empty p shells aren't projected on, so their neighbours' counts and shares take in part of that weight.", "The d shell of Dy is wide enough to take in part of the neighbours' states, so its weight in the filled states and at the Fermi level can be too high.", "The remaining notes are on the crystal's structure and ground state.", "Dy is calculated as trivalent, with its 4f electrons held in the core, so their moment and levels are left out. Its PAW file is pslibrary's, regenerated with an added f projector that was set by agreement with VASP."], "structure": {"cell": {"a": 8.361, "b": 5.254, "c": 6.798, "beta": 126.92}, "sites": [["Dy", "4e", 0, 0.1196, 0.25], ["Ni", "8f", 0.1253, 0.4054, 0.7002], ["B", "8f", 0.1707, 0.326, 0.0259]], "relaxed_in": "r²SCAN", "starting_structure": "a calculated one from the Materials Project"}, "values": {"filled_shells": {"Dy 5d": {"electrons_per_atom": 2.1, "centre_eV": -3.18, "lower_mark_eV": -8.1, "upper_mark_eV": -0.5}, "Ni 3d": {"electrons_per_atom": 8.7, "centre_eV": -2.74, "lower_mark_eV": -4.7, "upper_mark_eV": -1.4}, "B 2p": {"electrons_per_atom": 2.7, "centre_eV": -4.14, "lower_mark_eV": -7.6, "upper_mark_eV": -1.1}}, "states_at_the_fermi_level_per_eV_per_atom": 0.44, "mean_states_per_eV_per_atom_in_ranges_from_the_fermi_level": {"−1.5 to 0 eV": 0.45, "−0.3 to 0 eV": 0.42, "0 to 0.3 eV": 0.43, "0 to 1.5 eV": 0.42}, "shares_at_the_fermi_level_percent": {"Ni 3d": 41, "B 2p": 26, "Dy 5d": 24, "the rest": 8}, "states_at_the_fermi_level_per_eV_per_atom_of_its_element": {"Dy 5d": 0.54, "Ni 3d": 0.45, "B 2p": 0.29}}, "ground_state": {"method": "r²SCAN", "program": "our DFT code", "energy_above_hull_meV_per_atom": 0, "magnetic_order_without_4f_moments": "none"}, "notes_on_the_results": {"notes": ["Within 1.5 eV of the Fermi level the density of states, per eV and atom and averaged over about 0.1 eV, is highest (0.84) at −1.45 eV. Within 1.5 eV of the Fermi level it is lowest (0.22) at −0.50 eV."]}, "run_times": {"this_property": ["Our DFT code, r²SCAN single point with density of states (10 atoms, 9×9×9 k-mesh, 16×16×16 k-mesh for the density of states): 47 s on 16 vCPUs (AMD EPYC)."]}}